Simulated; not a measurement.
{"formula": "SnSbAs", "space_group": "Imm2", "property": "Mössbauer parameters", "of": {"nucleus": "119Sn"}, "method": {"name": "r²SCAN+rVV10", "program": "dft", "known_error": "In our tests its isomer shifts missed 27 measured ones by 0.12 mm/s on average, and its splittings were typically a quarter off, and too large for tin(II)."}, "notes": ["The parameters are for atoms at rest. Velocities are for the γ ray of 23.87 keV. The splitting has the sign of eQVzz, for the excited level's tabulated quadrupole moment Q of −132 mb (Stone, IAEA, INDC(NDS)-0833, 2021).", "The isomer shift is against CaSnO₃ or SnO₂, from the density at the nucleus by a straight line that is fitted to the measured shifts of 27 sites. How well it ranks similar crystals hasn't been tested.", "Spin–orbit coupling is left out, which can move the gradients at and beside Sn and Sb. In our tests it moved some heavy elements' by next to nothing, and Bi's in Bi₂Se₃ by over half."], "values": {"sites": {"Sn": {"isomer_shift_mm_per_s": 2.47, "quadrupole_splitting_mm_per_s": 0.23, "Vzz_1e21_V_per_m2": -2.77, "asymmetry": 0.3, "Vzz_axis": "towards a neighbouring As"}}}, "structure": {"cell": {"a": 4.102, "b": 12.245, "c": 6.288}, "sites": [["Sn", "4d", 0, 0.3226, 0], ["Sb", "2a", 0, 0, 0.0316], ["Sb", "2a", 0, 0, 0.5775], ["As", "4d", 0, 0.3327, 0.5702]], "relaxed_in": "r²SCAN+rVV10", "starting_structure": "a calculated one from the Alexandria database"}, "ground_state": {"method": "r²SCAN+rVV10", "program": "dft", "energy_above_hull_meV_per_atom": 44, "magnetic_order": "none"}, "notes_on_the_results": {"notes": ["By Löwdin's projections, Sn's valence shell holds 1.56 s and 2.24 p electrons, of which the p orbital along the axis of Vzz holds 0.75 electrons, and the two across it 0.75 each on average. These counts move charge from anions to cations, so they compare only between sites with like neighbours, and to about 0.03 electron. In our tests an imbalance of under 0.2 electron followed the gradient poorly. In a few test crystals an s electron was worth about +3.6 mm/s of shift, and a p electron −0.4."]}, "run_times": {"this_property": ["r²SCAN+rVV10 single point with electric field gradients, 2 runs (6 atoms): 15 s (1,280 k-points) and 28 s (2,560 k-points) on 16 vCPUs (AMD EPYC).", "r²SCAN+rVV10 single point (6 atoms, 540 k-points): 39 s on 4 vCPUs (AMD EPYC).", "Together these used 14 vCPU-minutes."]}}